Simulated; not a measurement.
{"formula": "BaZn2Si2O7", "space_group": "Cmcm", "property": "refractive index and optical absorption", "method": {"name": "r²SCAN by independent particles, moved to HSE06's gap, without excitons, local fields, phonons or spin–orbit coupling", "program": "dft", "known_error": "In our tests on 54 crystals with direct gaps over 1.2 eV, it missed the refractive index measured below the gap by 3% on average, while Abbe numbers were about a quarter too high, and absorption near the edge was often only half the measured."}, "notes": ["The remaining notes are on the crystal's structure and ground state.", "The gap in r²SCAN is typically 20 to 30% too narrow, by our tests."], "values": {"refractive_index_at_long_wavelengths": 1.66, "electronic_permittivity": 2.76, "refractive_index_at_589_nm": 1.68, "refractive_index_at_589_nm_by_polarisation": {"along a": 1.67, "along b": 1.66, "along c": 1.7}, "birefringence_at_long_wavelengths": 0.034, "birefringence_at_589_nm": 0.036, "abbe_number": 60, "onset_of_direct_absorption_at_1_per_μm_eV": 5.98, "onset_above_band_gap_eV": 0.71, "onset_of_direct_absorption_at_10_per_μm_eV": 6.77, "direct_absorption_at_589_nm_per_μm": 0, "efficiency_of_an_ideal_solar_cell_0.5_μm_thick_by_direct_absorption_percent": 0.0}, "structure": {"cell": {"a": 12.962, "b": 7.843, "c": 6.621}, "sites": [["Ba", "4c", 0, 0.2331, 0.25], ["Zn", "8e", 0.2747, 0, 0], ["Si", "8g", 0.1188, 0.796, 0.25], ["O", "4c", 0, 0.8807, 0.25], ["O", "8g", 0.1928, 0.9662, 0.25], ["O", "16h", 0.1318, 0.3104, 0.5444]], "relaxed_in": "r²SCAN", "starting_structure": "a calculated one from the Materials Project"}, "ground_state": {"method": "r²SCAN", "program": "dft", "energy_above_hull_meV_per_atom": 0, "magnetic_order": "none"}, "notes_on_the_results": {"notes": ["Every transition is moved up by 1.27 eV, which makes the least direct gap 5.43 eV, as in HSE06. The band gap in HSE06 is 5.27 eV, and without phonons nothing is absorbed between the two.", "The transition across r²SCAN's least direct gap, at Γ, is forbidden or nearly so: its Kane energy 2|p|²/m is under 0.01 eV. The first transition at that point whose mean Kane energy is 1 eV or more lies 0.57 eV higher.", "Direct absorption that is under 1 per μm, but can still matter in a thick piece, begins at the least direct gap of 5.43 eV.", "Some polarisation reaches 1 per μm at 5.77 eV, and at 6.02 eV all of them do, a spread of 0.24 eV. By axis, it is first reached at 5.98 eV along a, 6.02 eV along b and 5.77 eV along c.", "Up to 12 eV, the mean ε₂, smoothed, has a peak of 2.1 at 9.1 eV.", "The onsets share the error of HSE06's gap. In our tests on crystals other than halides to which it gave 4 to 6 eV, HSE06 missed 14 measured band gaps by 0.4 eV on average, nearly always too narrow, and 28 edges of absorption by as much, either way."]}, "run_times": {"this_property": ["HSE06 single point with band energies (24 atoms, 3×3×3 k-mesh, bands at 5 k-points): 30 s on 16 vCPUs (AMD EPYC).", "r²SCAN single point with independent-particle optics, 2 runs (24 atoms, 75 k-points): 37 s (1 k-point for the optics, 52 empty bands) and 8.6 min (82 empty bands) on 4 vCPUs (AMD EPYC).", "Together these used 45 vCPU-minutes."]}}